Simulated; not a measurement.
{"property": "energy of a planar fault", "host": "CdTe", "host_structure": "zinc-blende", "fault": "extrinsic stacking fault on (1 1 1)", "series": ["The extrinsic stacking fault on (1 1 1) in zinc-blende crystals", "Planar faults in zinc-blende CdTe"], "definition": "The energy is the excess over the perfect crystal, for each unit of the fault's area.", "method": "r²SCAN, with plane waves and PAW, in a periodic cell of 26 atoms with no vacuum, and one fault in its 49 Å. The stacking defines the structure, so none was searched for. The atoms and the cell relaxed along the normal, keeping the threefold symmetry. The plane waves faded out smoothly about a cutoff of 390 eV, with Gaussian smearing of 0.01 eV, and energies are taken to zero width. It was relaxed on 6×6×1 k-points, and its energy is on 10×10×1. The DFT code's search for lower electronic states ran on each final structure, and included magnetic ones. HSE06, PBEsol and LDA repeated it as single points on r²SCAN's structures, at 300, 300 and 300 eV. The structures were scaled by 0.990 for PBEsol and 0.977 for LDA, which brings the pure host to that functional's own volume. HSE06 took the coarser mesh, and its energies add r²SCAN's change from that to the finer one. TASK gave band edges alone. There is no spin–orbit coupling, and no vibration or temperature. Neighbours are listed out to 3.46 Å, or to 1.22 times the nearest one's distance if that is more.", "known_errors": "Against measured intrinsic, I2 and single Shockley faults in 20 semiconductors, the median error was 10% (6 mJ/m²) in r²SCAN, 11% in HSE06, 18% in PBEsol and 29% in LDA. r²SCAN missed by a factor of 1.7 to 4.6 in ZnO, where it was low, and in GaN, InN, BeO, ZnS and ZnSe, where it was high. Other stackings' energies weren't checked. Cells half as long again moved 14 faults' energies by 1.2 mJ/m² (0.5%) on average, and at most by 9 (2.5%).", "fault_energy_mJ_per_m2": {"r2SCAN": 9.2, "HSE06": 9.2, "PBEsol": 11.8, "LDA": 14.3}, "agreement": "The methods agree on the sign. They span 5.1, or 46% of their mean size.", "band_edges": {"about": "These are one-electron levels of the repeated cell, with no exciton. Each shift is from the perfect crystal's edge, aligned by the atoms' potentials midway between faults, and a narrowing over the gap means that the bands overlap. r²SCAN looked for the edges at the crystal's valleys and along lines of the plane's zone, and the other functionals took its best k-points, which are in the cell's first two reciprocal vectors. A share is a level's within 6 Å of a fault's middle, where 23% of the atoms lie. A level that the fault binds weakly or repels depends on the faults' spacing, and on the field that their steps of potential leave between them. A shift away from the gap comes from the repetition, and a lone fault has none. Against 12 measured falls of an exciton's energy at stacking faults, HSE06's narrowing had a median error of 23% (0.03 eV). It was within 15% for six of seven faults in 4H-SiC and 78% too large for the (4,1) fault, and 31 to 52% too small in GaN, ZnO and GaAs. Other boundaries' levels weren't checked. Cells half as long again moved five narrowings by 0.02 eV (14%) on average, and more than doubled 3C-SiC's, which is polar.", "HSE06": {"perfect_gap_eV": 1.512, "narrowing_eV": -0.005, "last_filled_level": {"shift_eV": 0.002, "share_near_a_fault": 0.29, "k_in_the_plane": [0.0, 0.0]}, "first_empty_level": {"shift_eV": 0.007, "share_near_a_fault": 0.21, "k_in_the_plane": [0.0, 0.0]}}, "r2SCAN": {"perfect_gap_eV": 1.173, "narrowing_eV": -0.005, "last_filled_level": {"shift_eV": 0.004, "share_near_a_fault": 0.29, "k_in_the_plane": [0.0, 0.0]}, "first_empty_level": {"shift_eV": 0.008, "share_near_a_fault": 0.21, "k_in_the_plane": [0.0, 0.0]}}, "TASK": {"perfect_gap_eV": 1.985, "narrowing_eV": -0.006, "last_filled_level": {"shift_eV": 0.003, "share_near_a_fault": 0.28, "k_in_the_plane": [0.0, 0.0]}, "first_empty_level": {"shift_eV": 0.009, "share_near_a_fault": 0.2, "k_in_the_plane": [0.0, 0.0]}}, "agreement_on_the_narrowing": "Every method is within 0.01 of zero."}, "rise_in_an_electron's_potential_energy_across_the_fault_towards_the_cation_face_eV": {"r2SCAN": 0.015, "HSE06": 0.017, "PBEsol": 0.009, "LDA": 0.004}, "at_the_fault_r2SCAN": {"energy_for_each_cell_of_the_plane_meV": 10.7, "area_of_that_cell_ang2": 18.62, "on_the_coarser_mesh_mJ_per_m2": 8.9, "expansion_along_the_normal_ang": 0.021, "before_relaxing_mJ_per_m2": 9.4, "layers_by_cubic_or_hexagonal_stacking": "ccccchchccccc", "nearest_inequivalent_atoms": [{"element": "Cd", "height_ang": -5.21, "stacking": "hexagonal", "neighbours_ang": "4 Te at 2.842", "bader_charge_e": 0.62}, {"element": "Te", "height_ang": -2.37, "stacking": "hexagonal", "neighbours_ang": "4 Cd at 2.841", "bader_charge_e": -0.62}, {"element": "Cd", "height_ang": -1.42, "stacking": "cubic", "neighbours_ang": "4 Te at 2.840", "bader_charge_e": 0.62}, {"element": "Te", "height_ang": 1.42, "stacking": "cubic", "neighbours_ang": "4 Cd at 2.841", "bader_charge_e": -0.62}, {"element": "Cd", "height_ang": 2.37, "stacking": "hexagonal", "neighbours_ang": "4 Te at 2.842", "bader_charge_e": 0.62}, {"element": "Te", "height_ang": 5.21, "stacking": "hexagonal", "neighbours_ang": "4 Cd at 2.841", "bader_charge_e": -0.62}]}, "perfect_crystal_r2SCAN": {"space_group": "F-43m (216)", "unstrained_cell_to_which_the_indices_refer": {"a_ang": 6.558, "b_ang": 6.558, "c_ang": 6.558, "alpha": 90.0, "beta": 90.0, "gamma": 90.0}, "bulk_modulus_at_fixed_shape_and_sites_GPa": 40, "unstrained_gap_eV": 1.17, "atoms": [{"element": "Te", "neighbours_ang": "4 Cd at 2.839", "bader_charge_e": -0.62}, {"element": "Cd", "neighbours_ang": "4 Te at 2.839", "bader_charge_e": 0.62}]}, "structure_r2SCAN": {"space_group": "P3m1 (156)", "cell_ang": [[4.637, 0.0, 0.0], [2.318, 4.016, 0.0], [0.0, 0.0, 49.239]], "atoms_ang": ["Cd 0.000 0.000 -0.011", "Te 0.000 0.000 2.829", "Cd 4.637 2.677 3.776", "Te 4.637 2.677 6.615", "Cd 2.318 1.339 7.562", "Te 2.318 1.339 10.401", "Cd 0.000 0.000 11.348", "Te 0.000 0.000 14.187", "Cd 4.637 2.677 15.134", "Te 4.637 2.677 17.973", "Cd 2.318 1.339 18.924", "Te 2.318 1.339 21.769", "Cd 4.637 2.677 22.716", "Te 4.637 2.677 25.555", "Cd 0.000 0.000 26.506", "Te 0.000 0.000 29.350", "Cd 4.637 2.677 30.298", "Te 4.637 2.677 33.136", "Cd 2.318 1.339 34.083", "Te 2.318 1.339 36.923", "Cd 0.000 0.000 37.869", "Te 0.000 0.000 40.709", "Cd 4.637 2.677 41.656", "Te 4.637 2.677 44.495", "Cd 2.318 1.339 45.442", "Te 2.318 1.339 48.281"]}, "run_times": ["r²SCAN relaxation of the perfect crystal, in the DFT code (2 atoms): 9 s on 8 vCPUs (AMD EPYC).", "r²SCAN relaxation of a fault, with single points of it and of the perfect crystal, in the DFT code (26 atoms): 492 s on 16 vCPUs (Intel Xeon).", "HSE06 single points on r²SCAN's structures, in the DFT code (26 atoms): 448 s on 16 vCPUs (AMD EPYC).", "PBEsol search for the perfect crystal's volume, in the DFT code (2 atoms): 4 s on 8 vCPUs (AMD EPYC).", "PBEsol single points on r²SCAN's structures, in the DFT code (26 atoms): 333 s on 16 vCPUs (Intel Xeon).", "LDA search for the perfect crystal's volume, in the DFT code (2 atoms): 3 s on 8 vCPUs (AMD EPYC).", "LDA single points on r²SCAN's structures, in the DFT code (26 atoms): 80 s on 16 vCPUs (AMD EPYC).", "TASK single points on r²SCAN's structures, in the DFT code (26 atoms): 215 s on 16 vCPUs (AMD EPYC)."]}